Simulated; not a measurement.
{"formula": "NaLi2CoH6", "space_group": "P-3m1", "property": "spin–orbit splittings at the band edges", "method": {"name": "r²SCAN with spin–orbit coupling", "program": "dft", "known_error": "In our tests on 11 semiconductors with no atom heavier than tellurium, r²SCAN's split-off energies were typically 5% under the measured ones (in Carrier and Wei, arXiv:cond-mat/0403409), while its gaps are usually too narrow, and its spin splittings have had only one test against measurement (Sakano et al., arXiv:1205.3005)."}, "notes": ["The bands, and so the gap, were made self-consistent with spin–orbit coupling, with no atom moved.", "The crystal has an inversion, which with time reversal keeps every level twofold, so no band's spins are split.", "The remaining notes are on the crystal's structure and ground state.", "The gap in r²SCAN is typically 20 to 30% too narrow, by our tests."], "values": {"r²SCAN_gap_without_the_coupling_eV": 2.44, "r²SCAN_gap_with_the_coupling_eV": 2.42, "valence_top_at": "L", "conduction_bottom_at": "L", "valence_spin_splitting_meV": 0, "valence_spin_splitting_coefficient_α_eV_Å": 0, "conduction_spin_splitting_meV": 0, "conduction_spin_splitting_coefficient_α_eV_Å": 0}, "structure": {"cell": {"a": 4.63, "c": 5.579}, "sites": [["Na", "1a", 0, 0, 0], ["Li", "2d", "1/3", "2/3", 0.4391], ["Co", "1b", 0, 0, 0.5], ["H", "6i", 0.1541, 0.8459, 0.6611]], "relaxed_in": "r²SCAN", "starting_structure": "a calculated one from the Alexandria database"}, "ground_state": {"method": "r²SCAN", "program": "dft", "energy_above_hull_meV_per_atom": 34, "magnetic_order": "none"}, "notes_on_the_results": {"notes": ["Without the coupling, the valence edge at M has three levels within 223 meV. With it, the second pair of levels there lies 116 meV lower than the first, and the third 253 meV lower. The closest fit to one threefold level has a split-off energy of 104 meV, with the reverse of the coupling's sign in p orbitals. That doesn't count as a value, since unrelated levels can fit an energy so far under their spread by chance.", "Without the coupling, the conduction edge isn't a threefold level that lies clear of the other bands, so it gets no split-off energy."]}, "run_times": {"this_property": ["r²SCAN+SOC single point with band energies (10 atoms, 100 k-points, with a search for the band edges over many further k-points): 5 s on 16 vCPUs (Intel Xeon)."]}}